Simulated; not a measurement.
{"formula": "Rb2SrTlSb2", "space_group": "Pmc2_1", "property": "relaxed structure and formation energy", "method": {"name": "r²SCAN+rVV10", "program": "dft"}, "notes": ["A learned potential took the relaxation's first steps, and DFT finished it. No distortion of lower symmetry was looked for, except any that an order of spins or orbitals brings, so the crystal may be unstable against one.", "The values with spin–orbit coupling rest on a further run, with no atom moved. All the others leave it out.", "The hull is built from a list of measured and predicted phases of these elements, in the same method. Most of those were relaxed by a learned potential and then loosely by DFT, which in a few left the potential's cell as it was.", "Without spin–orbit coupling, which lowers free atoms of Tl, Pb, Bi and Po, the cohesive energy is too high.", "The states at the Fermi level are averaged over about 0.1 eV.", "A label such as Rb1 counts that element's sites, in the structure's order.", "The formation energy is relative to bcc Rb, fcc Sr (ferromagnetic in r²SCAN+rVV10, unlike the real metal; the moments lower that metal by about 8 meV per Sr atom), hcp Tl and rhombohedral Sb.", "Our list of phases has no other structure of this formula, so none was compared."], "structure": {"cell": {"a": 5.561, "b": 9.819, "c": 8.075}, "sites": [["Rb", "2a", 0, 0.1547, 0], ["Rb", "2b", 0.5, 0.0663, 0.3035], ["Sr", "2a", 0, 0.4787, 0.2998], ["Tl", "2b", 0.5, 0.3157, 0.6482], ["Sb", "2a", 0, 0.2119, 0.5619], ["Sb", "2b", 0.5, 0.3828, 0.0324]], "relaxed_in": "r²SCAN+rVV10", "before_relaxation": {"source": "a calculated one from the Alexandria database", "space_group": "Pmc2_1", "cell": {"a": 5.64, "b": 9.993, "c": 8.285}, "sites": [["Rb", "2a", 0, 0.1543, 0], ["Rb", "2b", 0.5, 0.0821, 0.3158], ["Sr", "2a", 0, 0.4781, 0.3108], ["Tl", "2b", 0.5, 0.3164, 0.6615], ["Sb", "2a", 0, 0.2158, 0.5737], ["Sb", "2b", 0.5, 0.3839, 0.0405]]}}, "values": {"formation_energy_eV_per_atom": -0.658, "energy_above_hull_meV_per_atom": 32, "cohesive_energy_eV_per_atom": 2.58, "band_gap_eV": 0.0, "states_at_fermi_level_per_eV_per_atom": 0.16, "unenhanced_sommerfeld_coefficient_mJ_per_K2_per_mol_of_atoms": 0.38, "density_g_per_cm3": 5.32, "volume_Å3_per_atom": 36.74, "magnetic_order": "none", "formation_energy_with_spin_orbit_eV_per_atom": -0.66, "band_gap_with_spin_orbit_eV": 0.0, "states_at_fermi_level_with_spin_orbit_per_eV_per_atom": 0.17, "dimensions_of_bonding": 3, "is_polar": true, "nearest_neighbours_Å": {"Tl–Sb": 3.04, "Sr–Sb": 3.37, "Rb–Sb": 3.58, "Rb–Tl": 3.71}, "neighbours": {"Rb1": "4 Sb (3 at 3.58 and 1 at 3.63 Å), 4 Rb (2 at 3.81 and 2 at 3.87 Å) and 2 Sr at 3.95 and 4.00 Å", "Rb2": "2 Tl at 3.71 and 3.95 Å, 5 Sb (2 at 3.76, 1 at 3.80 and 2 at 4.36 Å) and 6 Rb (2 at 3.81, 2 at 3.87 and 2 at 4.24 Å) [1 more Sb at 4.78 Å]", "Sr": "6 Sb at 3.37 to 3.64 Å, 2 Tl at 3.65 Å, 2 Rb at 3.95 and 4.00 Å and 2 Sr at 4.06 Å", "Tl": "4 Sb (2 at 3.04, 1 at 3.10 and 1 at 3.17 Å), 2 Sr at 3.65 Å and 2 Rb at 3.71 and 3.95 Å", "Sb1": "2 Tl at 3.04 Å (132° apart), 2 Sr at 3.37 and 3.59 Å and 6 Rb (4 at 3.58 to 3.76 and 2 at 4.36 Å) [1 more Rb at 4.57 Å]", "Sb2": "2 Tl at 3.10 and 3.17 Å (120° apart), 3 Rb (2 at 3.58 and 1 at 3.80 Å) and 4 Sr (2 at 3.62 and 2 at 3.64 Å)"}, "lowest_mixture_of_other_formulas": [{"formula": "Rb6TlSb3", "space_group": "P2_1/m", "share_of_atoms": 0.455, "formation_energy_eV_per_atom": -0.512, "structure_is_by_analogy": true}, {"formula": "Sr11TlSb9", "space_group": "Iba2", "share_of_atoms": 0.318, "formation_energy_eV_per_atom": -1.203, "structure_is_by_analogy": true}, {"formula": "RbTl2Sb", "space_group": "P2_1/m", "share_of_atoms": 0.212, "formation_energy_eV_per_atom": -0.311, "structure_is_by_analogy": true}, {"formula": "RbSb", "space_group": "P2_1/c", "share_of_atoms": 0.015, "formation_energy_eV_per_atom": -0.569, "structure_is_from": "the Materials Project"}], "energy_above_that_mixture_meV_per_atom": 32}, "notes_on_the_results": {"notes": ["No moments survive from a start with parallel spins.", "Its electrons could fill whole bands, but these overlap the next by at least 1.67 eV."], "on_the_method": {"known_error": "On compounds with a large volume per atom in our tests, it missed measured formation enthalpies by 0.06 eV per atom and volumes by 1.7% on average. Its competing phases and elements may have used any of our builds. Put on one zero, their energies agreed within 0.13 meV per atom in nine of ten, but about one magnetic run in fifty ended in another state."}}, "run_times": {"relaxation_and_ground_state": ["The learned potential PET-MAD, first guess at the structure, which DFT may not use (12 atoms): 14 s on 4 vCPUs (AMD EPYC).", "r²SCAN+rVV10 single point, 2 runs (12 atoms): 22 s (80 k-points, light settings) and 40 s (24 k-points, spin-polarised) on 4 vCPUs (Intel Xeon).", "r²SCAN+rVV10 single point (12 atoms, 80 k-points, spin-polarised, light settings): 19 s on 16 vCPUs (Intel Xeon).", "r²SCAN+rVV10 relaxation, 2 runs (12 atoms): 36 s (200 k-points, 2 steps) and 56 s (90 k-points, 7 steps) on 16 vCPUs (Intel Xeon).", "r²SCAN+rVV10 single point with band energies (12 atoms, 108 k-points, bands at 116 k-points): 36 s on 16 vCPUs (Intel Xeon).", "r²SCAN+rVV10 single point with density of states (12 atoms, 54 k-points, 432-point k-mesh for the density of states): 23 s on 16 vCPUs (Intel Xeon).", "r²SCAN+rVV10+SOC single point with density of states (12 atoms, 54 k-points, 432-point k-mesh for the density of states): 82 s on 16 vCPUs (Intel Xeon).", "Together these used 72 vCPU-minutes."]}}